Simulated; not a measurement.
{"series": "a molecule that takes the H off one passivated site (at H113, a dangling bond on Si, backed by three O) in a stack of SiO₂ on Si(001) (model 3), by the molecule", "what_changes": "the molecule", "about": "These values are gathered from the members' own records, and the series may have further members that aren't given here. A pair of members is compared in the methods that have both. The methods disagree on it if two put it in opposite orders, each by more than any stated margin, and it's otherwise too close to tell if one is within that margin. Signs are counted likewise. A percentage is null where the mean size is within the margin. Agreement between methods doesn't show that they're right.", "quantities": [{"quantity": "the barrier from the start, in eV", "methods_and_checks": [{"for": ["HCl", "HF"], "about": "Plane-wave PAW DFT, with waves that fade out about a cutoff of 510 eV and end at 561, the one k-point (¼, ¼, ¼) and 0.01 eV of Gaussian smearing. A learned potential proposed each route, and r²SCAN and HSE06 each relaxed its ends and its elastic band, unless a member's note says otherwise. The other hybrids are single points on HSE06's path, and the other functionals on r²SCAN's. Each member has its own lowest route, so the partner atoms can differ, as well as what the series changes. A route has a start and an end. Each is this route's own local minimum, with the reactants or the products side by side, and their lowest form can lie well under it. A site alone was relaxed once from the clean stack's structure, with no search for lower forms. Against 10 measured activation energies of H₂'s reaction with dangling bonds and of the H's loss, with zero-point terms, HSE06 was 0.35 eV off on average (16% of their size). That missed our marks, but beat predicting no change between like cases. The others' mean misses were: HISS 0.36 eV (17%), r²SCAN 0.39 eV (18%). At the Si and Ge of a channel, its barriers counted from H₂ in the gas were on average 0.33 eV too low (21%), and its energies to free an H atom 0.48 eV too high (18%). Some of the measured barriers count from H₂ dissolved in the oxide, which could move that first error by 0.1 eV (6%) either way. Those are all in Si, SiGe, SiC or SiO₂, and no other material's, passivant's or step's energy was checked. On SiO₂ on Si(001) (model 3): The disorder of so small a cell leaves a built-in field of about 0.5 V/nm in the film, in HSE06, which shifts its levels with depth."}, {"for": ["H₂", "H₂O", "NH₃"], "about": "Plane-wave PAW DFT, with waves that fade out about a cutoff of 510 eV and end at 561, the one k-point (¼, ¼, ¼) and 0.01 eV of Gaussian smearing. A learned potential proposed each route, and r²SCAN and HSE06 each relaxed its ends and its elastic band, unless a member's note says otherwise. The other hybrids are single points on HSE06's path, and the other functionals on r²SCAN's. Each member has its own lowest route, so the partner atoms can differ, as well as what the series changes. A route has a start and an end. Each is this route's own local minimum, with the reactants or the products side by side, and their lowest form can lie well under it. Against 10 measured activation energies of H₂'s reaction with dangling bonds and of the H's loss, with zero-point terms, HSE06 was 0.35 eV off on average (16% of their size). That missed our marks, but beat predicting no change between like cases. The others' mean misses were: HISS 0.36 eV (17%), r²SCAN 0.39 eV (18%). At the Si and Ge of a channel, its barriers counted from H₂ in the gas were on average 0.33 eV too low (21%), and its energies to free an H atom 0.48 eV too high (18%). Some of the measured barriers count from H₂ dissolved in the oxide, which could move that first error by 0.1 eV (6%) either way. Those are all in Si, SiGe, SiC or SiO₂, and no other material's, passivant's or step's energy was checked. On SiO₂ on Si(001) (model 3): The disorder of so small a cell leaves a built-in field of about 0.5 V/nm in the film, in HSE06, which shifts its levels with depth."}], "members": [{"member": "HCl", "HSE06": 1.67, "HISS": 1.85, "r²SCAN": 1.58, "r²SCAN+rVV10": 1.57, "RPBE": 1.48}, {"member": "HF", "note": "In HSE06 the path passes a well of at least 0.41 eV, so it is more than one step, and only one of its tops was climbed. In r²SCAN the path passes a well of at least 0.38 eV, so it is more than one step, and only one of its tops was climbed.", "HSE06": 1.74, "HISS": 1.87, "r²SCAN": 1.62, "r²SCAN+rVV10": 1.61, "RPBE": 1.56}, {"member": "H₂", "HSE06": 2.34, "HISS": 2.52, "r²SCAN": 2.34, "r²SCAN+rVV10": 2.35, "RPBE": 2.19}, {"member": "H₂O", "note": "In HSE06 the program warned that an end may lie above its minimum, which would make the barrier from it too low.", "HSE06": 1.55, "HISS": 1.7, "r²SCAN": 1.51, "r²SCAN+rVV10": 1.5, "RPBE": 1.41}, {"member": "NH₃", "note": "In HSE06 the program warned that an end may lie above its minimum, which would make the barrier from it too low. In r²SCAN another route's start, with the reactants placed otherwise, lies 0.14 eV under this one's, so the barrier from there is that much higher. In r²SCAN another route's end, with the products placed otherwise, lies 0.13 eV under this one's, so the barrier from there is that much higher.", "HSE06": 1.41, "HISS": 1.57, "r²SCAN": 1.39, "r²SCAN+rVV10": 1.39, "RPBE": 1.21}], "agreement": {"margin": 0.05, "all methods": {"on_each_member's_sign": {"agree": 5, "disagree": 0}, "on_each_pair's_order": {"agree": 9, "disagree": 0, "too_close_to_tell": 1}}, "HISS against HSE06": {"on_each_member's_sign": {"agree": 5, "disagree": 0}, "on_each_pair's_order": {"agree": 9, "disagree": 0, "too_close_to_tell": 1}, "mean_difference": 0.16, "mean_absolute_difference_as_percent_of_the_mean_size": 9.2, "mean_absolute_difference_in_changes_between_members_as_percent_of_their_mean_size": 6.3}, "r²SCAN against HSE06": {"on_each_member's_sign": {"agree": 5, "disagree": 0}, "on_each_pair's_order": {"agree": 9, "disagree": 0, "too_close_to_tell": 1}, "mean_difference": -0.054, "mean_absolute_difference_as_percent_of_the_mean_size": 3.1, "mean_absolute_difference_in_changes_between_members_as_percent_of_their_mean_size": 15.1}, "r²SCAN+rVV10 against HSE06": {"on_each_member's_sign": {"agree": 5, "disagree": 0}, "on_each_pair's_order": {"agree": 9, "disagree": 0, "too_close_to_tell": 1}, "mean_difference": -0.058, "mean_absolute_difference_as_percent_of_the_mean_size": 3.6, "mean_absolute_difference_in_changes_between_members_as_percent_of_their_mean_size": 17.6}, "RPBE against HSE06": {"on_each_member's_sign": {"agree": 5, "disagree": 0}, "on_each_pair's_order": {"agree": 10, "disagree": 0}, "mean_difference": -0.172, "mean_absolute_difference_as_percent_of_the_mean_size": 9.9, "mean_absolute_difference_in_changes_between_members_as_percent_of_their_mean_size": 7.8}}}, {"quantity": "the reverse barrier, in eV", "methods_and_checks": [{"for": ["HCl", "HF"], "about": "Plane-wave PAW DFT, with waves that fade out about a cutoff of 510 eV and end at 561, the one k-point (¼, ¼, ¼) and 0.01 eV of Gaussian smearing. A learned potential proposed each route, and r²SCAN and HSE06 each relaxed its ends and its elastic band, unless a member's note says otherwise. The other hybrids are single points on HSE06's path, and the other functionals on r²SCAN's. Each member has its own lowest route, so the partner atoms can differ, as well as what the series changes. A route has a start and an end. Each is this route's own local minimum, with the reactants or the products side by side, and their lowest form can lie well under it. A site alone was relaxed once from the clean stack's structure, with no search for lower forms. Against 10 measured activation energies of H₂'s reaction with dangling bonds and of the H's loss, with zero-point terms, HSE06 was 0.35 eV off on average (16% of their size). That missed our marks, but beat predicting no change between like cases. The others' mean misses were: HISS 0.36 eV (17%), r²SCAN 0.39 eV (18%). At the Si and Ge of a channel, its barriers counted from H₂ in the gas were on average 0.33 eV too low (21%), and its energies to free an H atom 0.48 eV too high (18%). Some of the measured barriers count from H₂ dissolved in the oxide, which could move that first error by 0.1 eV (6%) either way. Those are all in Si, SiGe, SiC or SiO₂, and no other material's, passivant's or step's energy was checked. On SiO₂ on Si(001) (model 3): The disorder of so small a cell leaves a built-in field of about 0.5 V/nm in the film, in HSE06, which shifts its levels with depth."}, {"for": ["H₂", "H₂O", "NH₃"], "about": "Plane-wave PAW DFT, with waves that fade out about a cutoff of 510 eV and end at 561, the one k-point (¼, ¼, ¼) and 0.01 eV of Gaussian smearing. A learned potential proposed each route, and r²SCAN and HSE06 each relaxed its ends and its elastic band, unless a member's note says otherwise. The other hybrids are single points on HSE06's path, and the other functionals on r²SCAN's. Each member has its own lowest route, so the partner atoms can differ, as well as what the series changes. A route has a start and an end. Each is this route's own local minimum, with the reactants or the products side by side, and their lowest form can lie well under it. Against 10 measured activation energies of H₂'s reaction with dangling bonds and of the H's loss, with zero-point terms, HSE06 was 0.35 eV off on average (16% of their size). That missed our marks, but beat predicting no change between like cases. The others' mean misses were: HISS 0.36 eV (17%), r²SCAN 0.39 eV (18%). At the Si and Ge of a channel, its barriers counted from H₂ in the gas were on average 0.33 eV too low (21%), and its energies to free an H atom 0.48 eV too high (18%). Some of the measured barriers count from H₂ dissolved in the oxide, which could move that first error by 0.1 eV (6%) either way. Those are all in Si, SiGe, SiC or SiO₂, and no other material's, passivant's or step's energy was checked. On SiO₂ on Si(001) (model 3): The disorder of so small a cell leaves a built-in field of about 0.5 V/nm in the film, in HSE06, which shifts its levels with depth."}], "members": [{"member": "HCl", "HSE06": 2.06, "HISS": 2.25, "r²SCAN": 2.07, "r²SCAN+rVV10": 2.08, "RPBE": 1.86}, {"member": "HF", "note": "In HSE06 the path passes a well of at least 0.41 eV, so it is more than one step, and only one of its tops was climbed. In r²SCAN the path passes a well of at least 0.38 eV, so it is more than one step, and only one of its tops was climbed.", "HSE06": 2.58, "HISS": 2.77, "r²SCAN": 2.57, "r²SCAN+rVV10": 2.56, "RPBE": 2.41}, {"member": "H₂", "HSE06": 2.7, "HISS": 2.85, "r²SCAN": 2.63, "r²SCAN+rVV10": 2.62, "RPBE": 2.7}, {"member": "H₂O", "note": "In HSE06 the program warned that an end may lie above its minimum, which would make the barrier from it too low.", "HSE06": 2.17, "HISS": 2.34, "r²SCAN": 2.2, "r²SCAN+rVV10": 2.19, "RPBE": 2.08}, {"member": "NH₃", "note": "In HSE06 the program warned that an end may lie above its minimum, which would make the barrier from it too low. In r²SCAN another route's start, with the reactants placed otherwise, lies 0.14 eV under this one's, so the barrier from there is that much higher. In r²SCAN another route's end, with the products placed otherwise, lies 0.13 eV under this one's, so the barrier from there is that much higher.", "HSE06": 1.64, "HISS": 1.82, "r²SCAN": 1.68, "r²SCAN+rVV10": 1.68, "RPBE": 1.52}], "agreement": {"margin": 0.05, "all methods": {"on_each_member's_sign": {"agree": 5, "disagree": 0}, "on_each_pair's_order": {"agree": 10, "disagree": 0}}, "HISS against HSE06": {"on_each_member's_sign": {"agree": 5, "disagree": 0}, "on_each_pair's_order": {"agree": 10, "disagree": 0}, "mean_difference": 0.176, "mean_absolute_difference_as_percent_of_the_mean_size": 7.9, "mean_absolute_difference_in_changes_between_members_as_percent_of_their_mean_size": 3.8}, "r²SCAN against HSE06": {"on_each_member's_sign": {"agree": 5, "disagree": 0}, "on_each_pair's_order": {"agree": 10, "disagree": 0}, "mean_difference": 0.0, "mean_absolute_difference_as_percent_of_the_mean_size": 1.4, "mean_absolute_difference_in_changes_between_members_as_percent_of_their_mean_size": 9.8}, "r²SCAN+rVV10 against HSE06": {"on_each_member's_sign": {"agree": 5, "disagree": 0}, "on_each_pair's_order": {"agree": 10, "disagree": 0}, "mean_difference": -0.004, "mean_absolute_difference_as_percent_of_the_mean_size": 1.6, "mean_absolute_difference_in_changes_between_members_as_percent_of_their_mean_size": 10.6}, "RPBE against HSE06": {"on_each_member's_sign": {"agree": 5, "disagree": 0}, "on_each_pair's_order": {"agree": 10, "disagree": 0}, "mean_difference": -0.116, "mean_absolute_difference_as_percent_of_the_mean_size": 5.2, "mean_absolute_difference_in_changes_between_members_as_percent_of_their_mean_size": 18.2}}}, {"quantity": "the reaction energy, in eV", "methods_and_checks": [{"for": ["HCl", "HF"], "about": "Plane-wave PAW DFT, with waves that fade out about a cutoff of 510 eV and end at 561, the one k-point (¼, ¼, ¼) and 0.01 eV of Gaussian smearing. A learned potential proposed each route, and r²SCAN and HSE06 each relaxed its ends and its elastic band, unless a member's note says otherwise. The other hybrids are single points on HSE06's path, and the other functionals on r²SCAN's. Each member has its own lowest route, so the partner atoms can differ, as well as what the series changes. A route has a start and an end. Each is this route's own local minimum, with the reactants or the products side by side, and their lowest form can lie well under it. A site alone was relaxed once from the clean stack's structure, with no search for lower forms. Against 10 measured activation energies of H₂'s reaction with dangling bonds and of the H's loss, with zero-point terms, HSE06 was 0.35 eV off on average (16% of their size). That missed our marks, but beat predicting no change between like cases. The others' mean misses were: HISS 0.36 eV (17%), r²SCAN 0.39 eV (18%). At the Si and Ge of a channel, its barriers counted from H₂ in the gas were on average 0.33 eV too low (21%), and its energies to free an H atom 0.48 eV too high (18%). Some of the measured barriers count from H₂ dissolved in the oxide, which could move that first error by 0.1 eV (6%) either way. Those are all in Si, SiGe, SiC or SiO₂, and no other material's, passivant's or step's energy was checked. On SiO₂ on Si(001) (model 3): The disorder of so small a cell leaves a built-in field of about 0.5 V/nm in the film, in HSE06, which shifts its levels with depth."}, {"for": ["H₂", "H₂O", "NH₃"], "about": "Plane-wave PAW DFT, with waves that fade out about a cutoff of 510 eV and end at 561, the one k-point (¼, ¼, ¼) and 0.01 eV of Gaussian smearing. A learned potential proposed each route, and r²SCAN and HSE06 each relaxed its ends and its elastic band, unless a member's note says otherwise. The other hybrids are single points on HSE06's path, and the other functionals on r²SCAN's. Each member has its own lowest route, so the partner atoms can differ, as well as what the series changes. A route has a start and an end. Each is this route's own local minimum, with the reactants or the products side by side, and their lowest form can lie well under it. Against 10 measured activation energies of H₂'s reaction with dangling bonds and of the H's loss, with zero-point terms, HSE06 was 0.35 eV off on average (16% of their size). That missed our marks, but beat predicting no change between like cases. The others' mean misses were: HISS 0.36 eV (17%), r²SCAN 0.39 eV (18%). At the Si and Ge of a channel, its barriers counted from H₂ in the gas were on average 0.33 eV too low (21%), and its energies to free an H atom 0.48 eV too high (18%). Some of the measured barriers count from H₂ dissolved in the oxide, which could move that first error by 0.1 eV (6%) either way. Those are all in Si, SiGe, SiC or SiO₂, and no other material's, passivant's or step's energy was checked. On SiO₂ on Si(001) (model 3): The disorder of so small a cell leaves a built-in field of about 0.5 V/nm in the film, in HSE06, which shifts its levels with depth."}], "members": [{"member": "HCl", "HSE06": -0.39, "HISS": -0.4, "r²SCAN": -0.5, "r²SCAN+rVV10": -0.52, "RPBE": -0.38}, {"member": "HF", "note": "In HSE06 the path passes a well of at least 0.41 eV, so it is more than one step, and only one of its tops was climbed. In r²SCAN the path passes a well of at least 0.38 eV, so it is more than one step, and only one of its tops was climbed.", "HSE06": -0.84, "HISS": -0.89, "r²SCAN": -0.95, "r²SCAN+rVV10": -0.95, "RPBE": -0.86}, {"member": "H₂", "HSE06": -0.36, "HISS": -0.33, "r²SCAN": -0.29, "r²SCAN+rVV10": -0.27, "RPBE": -0.51}, {"member": "H₂O", "note": "In HSE06 the program warned that an end may lie above its minimum, which would make the barrier from it too low.", "HSE06": -0.61, "HISS": -0.64, "r²SCAN": -0.68, "r²SCAN+rVV10": -0.68, "RPBE": -0.66}, {"member": "NH₃", "note": "In HSE06 the program warned that an end may lie above its minimum, which would make the barrier from it too low. In r²SCAN another route's start, with the reactants placed otherwise, lies 0.14 eV under this one's, so the barrier from there is that much higher. In r²SCAN another route's end, with the products placed otherwise, lies 0.13 eV under this one's, so the barrier from there is that much higher.", "HSE06": -0.23, "HISS": -0.25, "r²SCAN": -0.29, "r²SCAN+rVV10": -0.3, "RPBE": -0.32}], "agreement": {"margin": 0.05, "all methods": {"on_each_member's_sign": {"agree": 5, "disagree": 0}, "on_each_pair's_order": {"agree": 8, "disagree": 1, "too_close_to_tell": 1}}, "HISS against HSE06": {"on_each_member's_sign": {"agree": 5, "disagree": 0}, "on_each_pair's_order": {"agree": 9, "disagree": 0, "too_close_to_tell": 1}, "mean_difference": -0.016, "mean_absolute_difference_as_percent_of_the_mean_size": 5.8, "mean_absolute_difference_in_changes_between_members_as_percent_of_their_mean_size": 12.2}, "r²SCAN against HSE06": {"on_each_member's_sign": {"agree": 5, "disagree": 0}, "on_each_pair's_order": {"agree": 8, "disagree": 0, "too_close_to_tell": 2}, "mean_difference": -0.056, "mean_absolute_difference_as_percent_of_the_mean_size": 17.3, "mean_absolute_difference_in_changes_between_members_as_percent_of_their_mean_size": 27.9}, "r²SCAN+rVV10 against HSE06": {"on_each_member's_sign": {"agree": 5, "disagree": 0}, "on_each_pair's_order": {"agree": 8, "disagree": 0, "too_close_to_tell": 2}, "mean_difference": -0.058, "mean_absolute_difference_as_percent_of_the_mean_size": 19.3, "mean_absolute_difference_in_changes_between_members_as_percent_of_their_mean_size": 32.7}, "RPBE against HSE06": {"on_each_member's_sign": {"agree": 5, "disagree": 0}, "on_each_pair's_order": {"agree": 9, "disagree": 0, "too_close_to_tell": 1}, "mean_difference": -0.06, "mean_absolute_difference_as_percent_of_the_mean_size": 13.2, "mean_absolute_difference_in_changes_between_members_as_percent_of_their_mean_size": 26.5}}}, {"quantity": "the top's height over the separated reactants, with the site neutral, any molecule in the gas and any carrier at the band edge of Si, in eV", "methods_and_checks": [{"for": ["HCl", "HF"], "about": "Plane-wave PAW DFT, with waves that fade out about a cutoff of 510 eV and end at 561, the one k-point (¼, ¼, ¼) and 0.01 eV of Gaussian smearing. A learned potential proposed each route, and r²SCAN and HSE06 each relaxed its ends and its elastic band, unless a member's note says otherwise. The other hybrids are single points on HSE06's path, and the other functionals on r²SCAN's. Each member has its own lowest route, so the partner atoms can differ, as well as what the series changes. A route has a start and an end. Each is this route's own local minimum, with the reactants or the products side by side, and their lowest form can lie well under it. A site alone was relaxed once from the clean stack's structure, with no search for lower forms. Against 10 measured activation energies of H₂'s reaction with dangling bonds and of the H's loss, with zero-point terms, HSE06 was 0.35 eV off on average (16% of their size). That missed our marks, but beat predicting no change between like cases. The others' mean misses were: HISS 0.36 eV (17%), r²SCAN 0.39 eV (18%). At the Si and Ge of a channel, its barriers counted from H₂ in the gas were on average 0.33 eV too low (21%), and its energies to free an H atom 0.48 eV too high (18%). Some of the measured barriers count from H₂ dissolved in the oxide, which could move that first error by 0.1 eV (6%) either way. Those are all in Si, SiGe, SiC or SiO₂, and no other material's, passivant's or step's energy was checked. On SiO₂ on Si(001) (model 3): The disorder of so small a cell leaves a built-in field of about 0.5 V/nm in the film, in HSE06, which shifts its levels with depth."}, {"for": ["H₂", "H₂O", "NH₃"], "about": "Plane-wave PAW DFT, with waves that fade out about a cutoff of 510 eV and end at 561, the one k-point (¼, ¼, ¼) and 0.01 eV of Gaussian smearing. A learned potential proposed each route, and r²SCAN and HSE06 each relaxed its ends and its elastic band, unless a member's note says otherwise. The other hybrids are single points on HSE06's path, and the other functionals on r²SCAN's. Each member has its own lowest route, so the partner atoms can differ, as well as what the series changes. A route has a start and an end. Each is this route's own local minimum, with the reactants or the products side by side, and their lowest form can lie well under it. Against 10 measured activation energies of H₂'s reaction with dangling bonds and of the H's loss, with zero-point terms, HSE06 was 0.35 eV off on average (16% of their size). That missed our marks, but beat predicting no change between like cases. The others' mean misses were: HISS 0.36 eV (17%), r²SCAN 0.39 eV (18%). At the Si and Ge of a channel, its barriers counted from H₂ in the gas were on average 0.33 eV too low (21%), and its energies to free an H atom 0.48 eV too high (18%). Some of the measured barriers count from H₂ dissolved in the oxide, which could move that first error by 0.1 eV (6%) either way. Those are all in Si, SiGe, SiC or SiO₂, and no other material's, passivant's or step's energy was checked. On SiO₂ on Si(001) (model 3): The disorder of so small a cell leaves a built-in field of about 0.5 V/nm in the film, in HSE06, which shifts its levels with depth."}], "members": [{"member": "HCl", "HSE06": 1.78, "HISS": 1.91, "r²SCAN": 1.5, "r²SCAN+rVV10": 1.24, "RPBE": 1.95}, {"member": "HF", "note": "In HSE06 the path passes a well of at least 0.41 eV, so it is more than one step, and only one of its tops was climbed. In r²SCAN the path passes a well of at least 0.38 eV, so it is more than one step, and only one of its tops was climbed.", "HSE06": 1.42, "HISS": 1.51, "r²SCAN": 1.16, "r²SCAN+rVV10": 1.02, "RPBE": 1.52}, {"member": "H₂", "HSE06": 2.72, "HISS": 2.85, "r²SCAN": 2.62, "r²SCAN+rVV10": 2.53, "RPBE": 2.82}, {"member": "H₂O", "note": "In HSE06 the program warned that an end may lie above its minimum, which would make the barrier from it too low.", "HSE06": 1.44, "HISS": 1.52, "r²SCAN": 1.22, "r²SCAN+rVV10": 1.03, "RPBE": 1.68}, {"member": "NH₃", "note": "In HSE06 the program warned that an end may lie above its minimum, which would make the barrier from it too low. In r²SCAN another route's start, with the reactants placed otherwise, lies 0.14 eV under this one's, so the barrier from there is that much higher. In r²SCAN another route's end, with the products placed otherwise, lies 0.13 eV under this one's, so the barrier from there is that much higher.", "HSE06": 1.62, "HISS": 1.72, "r²SCAN": 1.39, "r²SCAN+rVV10": 1.15, "RPBE": 1.88}], "agreement": {"margin": 0.05, "all methods": {"on_each_member's_sign": {"agree": 5, "disagree": 0}, "on_each_pair's_order": {"agree": 9, "disagree": 0, "too_close_to_tell": 1}}, "HISS against HSE06": {"on_each_member's_sign": {"agree": 5, "disagree": 0}, "on_each_pair's_order": {"agree": 9, "disagree": 0, "too_close_to_tell": 1}, "mean_difference": 0.106, "mean_absolute_difference_as_percent_of_the_mean_size": 5.9, "mean_absolute_difference_in_changes_between_members_as_percent_of_their_mean_size": 4.8}, "r²SCAN against HSE06": {"on_each_member's_sign": {"agree": 5, "disagree": 0}, "on_each_pair's_order": {"agree": 9, "disagree": 0, "too_close_to_tell": 1}, "mean_difference": -0.218, "mean_absolute_difference_as_percent_of_the_mean_size": 12.1, "mean_absolute_difference_in_changes_between_members_as_percent_of_their_mean_size": 13.6}, "r²SCAN+rVV10 against HSE06": {"on_each_member's_sign": {"agree": 5, "disagree": 0}, "on_each_pair's_order": {"agree": 9, "disagree": 0, "too_close_to_tell": 1}, "mean_difference": -0.402, "mean_absolute_difference_as_percent_of_the_mean_size": 22.4, "mean_absolute_difference_in_changes_between_members_as_percent_of_their_mean_size": 26.2}, "RPBE against HSE06": {"on_each_member's_sign": {"agree": 5, "disagree": 0}, "on_each_pair's_order": {"agree": 9, "disagree": 0, "too_close_to_tell": 1}, "mean_difference": 0.174, "mean_absolute_difference_as_percent_of_the_mean_size": 9.7, "mean_absolute_difference_in_changes_between_members_as_percent_of_their_mean_size": 15.6}}}, {"quantity": "the reaction energy between the separated reactants and products, in eV", "methods_and_checks": ["Plane-wave PAW DFT, with waves that fade out about a cutoff of 510 eV and end at 561, the one k-point (¼, ¼, ¼) and 0.01 eV of Gaussian smearing. A learned potential proposed each route, and r²SCAN and HSE06 each relaxed its ends and its elastic band, unless a member's note says otherwise. The other hybrids are single points on HSE06's path, and the other functionals on r²SCAN's. Each member has its own lowest route, so the partner atoms can differ, as well as what the series changes. A route has a start and an end. Each is this route's own local minimum, with the reactants or the products side by side, and their lowest form can lie well under it. A site alone was relaxed once from the clean stack's structure, with no search for lower forms. Against 10 measured activation energies of H₂'s reaction with dangling bonds and of the H's loss, with zero-point terms, HSE06 was 0.35 eV off on average (16% of their size). That missed our marks, but beat predicting no change between like cases. The others' mean misses were: HISS 0.36 eV (17%), r²SCAN 0.39 eV (18%). At the Si and Ge of a channel, its barriers counted from H₂ in the gas were on average 0.33 eV too low (21%), and its energies to free an H atom 0.48 eV too high (18%). Some of the measured barriers count from H₂ dissolved in the oxide, which could move that first error by 0.1 eV (6%) either way. Those are all in Si, SiGe, SiC or SiO₂, and no other material's, passivant's or step's energy was checked. On SiO₂ on Si(001) (model 3): The disorder of so small a cell leaves a built-in field of about 0.5 V/nm in the film, in HSE06, which shifts its levels with depth."], "members": [{"member": "HCl", "HSE06": -0.67, "HISS": -0.68, "r²SCAN": -0.87, "r²SCAN+rVV10": -1.03, "RPBE": -0.56}, {"member": "HF", "note": "In HSE06 the path passes a well of at least 0.41 eV, so it is more than one step, and only one of its tops was climbed. In r²SCAN the path passes a well of at least 0.38 eV, so it is more than one step, and only one of its tops was climbed.", "HSE06": -1.29, "HISS": -1.36, "r²SCAN": -1.48, "r²SCAN+rVV10": -1.52, "RPBE": -1.2}], "agreement": {"margin": 0.05, "all methods": {"on_each_member's_sign": {"agree": 2, "disagree": 0}, "on_each_pair's_order": {"agree": 1, "disagree": 0}}, "HISS against HSE06": {"on_each_member's_sign": {"agree": 2, "disagree": 0}, "on_each_pair's_order": {"agree": 1, "disagree": 0}, "mean_difference": -0.04, "mean_absolute_difference_as_percent_of_the_mean_size": 4.1, "mean_absolute_difference_in_changes_between_members_as_percent_of_their_mean_size": 9.7}, "r²SCAN against HSE06": {"on_each_member's_sign": {"agree": 2, "disagree": 0}, "on_each_pair's_order": {"agree": 1, "disagree": 0}, "mean_difference": -0.195, "mean_absolute_difference_as_percent_of_the_mean_size": 19.9, "mean_absolute_difference_in_changes_between_members_as_percent_of_their_mean_size": 1.6}, "r²SCAN+rVV10 against HSE06": {"on_each_member's_sign": {"agree": 2, "disagree": 0}, "on_each_pair's_order": {"agree": 1, "disagree": 0}, "mean_difference": -0.295, "mean_absolute_difference_as_percent_of_the_mean_size": 30.1, "mean_absolute_difference_in_changes_between_members_as_percent_of_their_mean_size": 21.0}, "RPBE against HSE06": {"on_each_member's_sign": {"agree": 2, "disagree": 0}, "on_each_pair's_order": {"agree": 1, "disagree": 0}, "mean_difference": 0.1, "mean_absolute_difference_as_percent_of_the_mean_size": 10.2, "mean_absolute_difference_in_changes_between_members_as_percent_of_their_mean_size": 3.2}}}]}